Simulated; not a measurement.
{"formula": "LaMg2AuGa", "space_group": "I4mm", "property": "plasma frequency and Fermi velocity", "method": {"name": "r²SCAN", "program": "The DFT code and BoltzTraP2 26.3.1", "known_error": "In our tests on 28 metals, its plasma frequencies missed the measured ones by 13% in the median and were mostly too high, most of all in the magnets Fe and FeSn, at 1.7 and 2.6 times the measured."}, "notes": ["BoltzTraP2 interpolated the bands from 180 irreducible k-points. The sums over the Fermi surface are at 300 K, without spin–orbit coupling. The plasma frequency is Drude's, unscreened. All electrons are taken to have one mean free path λ, which isn't calculated. Correlations that make electrons heavier are left out."], "values": {"plasma_frequency_eV": 4.4, "rms_fermi_velocity_1e5_m_per_s": 5.23, "resistivity_times_mean_free_path_1e-16_ohm_m2": 14.8, "lowest_plasma_frequency_eV": 4.28, "highest_plasma_frequency_eV": 4.62, "resistivity_times_mean_free_path_along_best_axis_1e-16_ohm_m2": 14.3, "resistivity_times_mean_free_path_along_worst_axis_1e-16_ohm_m2": 15.8}, "structure": {"cell": {"a": 4.424, "c": 11.771}, "sites": [["La", "2a", 0, 0, 0], ["Mg", "4b", 0, 0.5, 0.2414], ["Au", "2a", 0, 0, 0.3788], ["Ga", "2a", 0, 0, 0.5961]], "relaxed_in": "r²SCAN", "starting_structure": "a calculated one from the Open Quantum Materials Database"}, "ground_state": {"method": "r²SCAN", "program": "dft", "energy_above_hull_meV_per_atom": 35, "magnetic_order": "none"}, "notes_on_the_results": {"notes": ["The plasma frequency is 4.28 eV in the ab plane and 4.62 along c, with a root mean square of 4.40. On their own k-mesh, these sums have 0.62 states per eV and atom at the Fermi level.", "The resistivity times λ is 14.3 × 10⁻¹⁶ Ω m² in the ab plane and 15.8 along c, with a harmonic mean of 14.8."]}, "run_times": {"this_property": ["r²SCAN single point with band energies, 3 runs (5 atoms, 400 k-points): from 12 s (bands at 87 k-points) to 32 s (bands at 320 k-points) on 4 vCPUs (AMD EPYC), summing to 57 s.", "BoltzTraP2, band interpolation and Boltzmann transport, 2 runs (5 atoms, 5 bands): 8 s (87 irreducible k-points) and 8 s (180 irreducible k-points) on 4 vCPUs (AMD EPYC).", "Together these used 4.9 vCPU-minutes."]}}